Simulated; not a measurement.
{"formula": "Y3ZnTe", "space_group": "C2/m", "property": "orbital make-up of the electronic states", "method": {"name": "r²SCAN+rVV10, with Löwdin's projections of the states", "program": "our DFT code", "known_error": "In our tests on 61 crystals, our DFT code and VASP agreed within 0.05 eV on a centre and 1 point on a share nine times in ten, but another choice of orbitals often changes a share by 10 to 60% of itself, and typically moves a centre by 0.1 eV, or by 0.3 for an early metal's d and 0.7 for a metal's p."}, "notes": ["Our DFT code projects the states on free atoms' orbitals, made orthogonal by Löwdin's method, and our own script averages over energy, so counts and shares are approximate.", "A shell's centre is the mean energy of the middle 80% of its filled states, over all its element's atoms, and its marks are the means around their 10% and 90% points. Its count includes its share of the bonds, so a formally empty shell has one too.", "In our tests against measurement (in arXiv:1505.05245 and arXiv:2007.11150), r²SCAN put the d states of Zn and Cd 1.6 to 3.2 eV too high.", "Energies are from the Fermi level, and states are counted down to −17 eV. A shell may have gaps between its marks, so its centre is a mean and needn't be a level. Weight in a distant band can pull a mark far out, and the centre too.", "Densities of states are of both spins, and are converged to about 5%, except beside narrow peaks and in dips. Those at the Fermi level are averaged over about 0.1 eV, so beside a steep edge they take in its tail.", "The rest of the states lies in shells that aren't named, such as most elements' outer s, or in no orbital, as between the atoms. Most metals' empty p shells aren't projected on, so their neighbours' counts and shares take in part of that weight.", "The d shell of Y is wide enough to take in part of the neighbours' states, so its weight in the filled states and at the Fermi level can be too high.", "These states are calculated without spin–orbit coupling, which would split Te 5p.", "The remaining notes are on the crystal's structure and ground state.", "r²SCAN+rVV10 can give a metal moments that are too large, or that the real one lacks, and can choose the wrong order."], "caution": "The crystal's structure or ground state is in some doubt; see the notes after the results.", "values": {"filled_shells": {"Y 4d": {"electrons_per_atom": 2.2, "centre_eV": -1.6, "lower_mark_eV": -5.6, "upper_mark_eV": -0.3}, "Zn 3d": {"electrons_per_atom": 9.9, "centre_eV": -7.13, "lower_mark_eV": -7.5, "upper_mark_eV": -6.8}, "Te 5s": {"electrons_per_atom": 1.6, "centre_eV": -12.55, "lower_mark_eV": -12.9, "upper_mark_eV": -11.4}, "Te 5p": {"electrons_per_atom": 4.5, "centre_eV": -4.31, "lower_mark_eV": -5.4, "upper_mark_eV": -2.6}}, "states_at_the_fermi_level_per_eV_per_atom": 0.54, "mean_states_per_eV_per_atom_in_ranges_from_the_fermi_level": {"−1.5 to 0 eV": 0.81, "−0.3 to 0 eV": 0.62, "0 to 0.3 eV": 0.61, "0 to 1.5 eV": 0.71}, "shares_at_the_fermi_level_percent": {"Y 4d": 79, "Te 5p": 2, "the rest": 18}, "states_at_the_fermi_level_per_eV_per_atom_of_its_element": {"Y 4d": 0.71, "Zn 3d": 0.013, "Te 5s": 0.009, "Te 5p": 0.043}}, "structure": {"cell": {"a": 22.128, "b": 3.968, "c": 6.215, "beta": 98.74}, "sites": [["Y", "4i", -0.0008, 0, 0.2553], ["Y", "4i", 0.1948, 0, 0.0968], ["Y", "4i", 0.3686, 0, 0.4307], ["Zn", "4i", 0.2329, 0, 0.6075], ["Te", "4i", 0.413, 0, 0.9509]], "relaxed_in": "r²SCAN+rVV10", "starting_structure": "a calculated one from the Alexandria database"}, "ground_state": {"method": "r²SCAN+rVV10", "program": "our DFT code", "energy_above_hull_meV_per_atom": 51, "magnetic_order": "antiferromagnetic", "kind_of_order_is_decided_in_this_method": false}, "notes_on_the_results": {"notes": ["Within 1.5 eV of the Fermi level the density of states, per eV and atom and averaged over about 0.1 eV, is highest (1.12) at −0.55 eV. It stays above half of that from −1.33 to −0.12 eV. Within 1.5 eV of the Fermi level it is lowest (0.41) at the lower end of that range.", "The remaining notes are on the crystal's structure and ground state.", "The magnetic order is undecided, since the lowest states are too close to rank with confidence."]}, "run_times": {"this_property": ["Our DFT code, r²SCAN+rVV10 single point with density of states (20 atoms, 243 k-points, 1,734-point k-mesh for the density of states, spin-polarised): 7.2 min on 16 vCPUs (AMD EPYC)."]}}